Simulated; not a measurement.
{"formula": "Pb6(BAs4O16)(AsO4)", "space_group": "P-4", "property": "dielectric response", "method": {"name": "r²SCAN perturbation theory, at 0 K", "program": "dft", "known_error": "In our tests of r²SCAN on salts of Pb or Bi, without spin–orbit coupling, no electronic permittivity under 10 was compared with a measurement."}, "notes": ["The indices and the reflectance, at normal incidence, hold well below the gap and above the vibrations, and the polarisability is by Clausius and Mossotti's relation. A single permittivity is a mean over directions, and the single index and the reflectance follow from the mean electronic permittivity. The principal indices are listed lowest first, and the birefringence is their spread.", "Tensors have x along a and y in the plane of a and b, and a Born tensor is that of the atom at its site's listed position, with a row for each direction of the field. An element's sites are numbered in the structure's order.", "The listed frequencies are harmonic, at Γ and transverse, with each degenerate set given once. Stability away from Γ wasn't calculated.", "The remaining notes are on the crystal's structure and ground state.", "The gap in r²SCAN is typically 20 to 30% too narrow, by our tests.", "With spin–orbit coupling a gap in r²SCAN is usually too narrow, so it needn't be nearer the real one than the gap without."], "caution": "Some of these results are doubtful; see the notes after them.", "structure": {"cell": {"a": 7.226, "c": 9.739}, "sites": [["Pb", "2g", 0, 0.5, 0.5313], ["Pb", "4h", 0.3353, 0.277, 0.8242], ["B", "1a", 0, 0, 0], ["As", "1d", 0.5, 0.5, 0.5], ["As", "4h", 0.226, 0.1975, 0.1979], ["O", "4h", 0.1397, 0.3572, 0.303], ["O", "4h", -0.005, 0.7186, 0.7276], ["O", "4h", 0.0457, 0.1647, 0.0811], ["O", "4h", 0.4187, 0.6735, 0.3999], ["O", "4h", 0.3998, 0.2931, 0.1051]], "relaxed_in": "r²SCAN", "starting_structure": "a calculated one from the Materials Project"}, "values": {"static_permittivity": null, "electronic_permittivity": 3.8, "ionic_permittivity": null, "refractive_index": 1.95, "principal_refractive_indices": [1.945, 1.945, 1.954], "birefringence": 0.009, "reflectance_below_the_gap": 0.103, "electronic_polarisability_Å3_per_formula_unit": 58.6, "static_permittivity_tensor": null, "electronic_permittivity_tensor": [[3.78, 0, 0], [0, 3.78, 0], [0, 0, 3.82]], "born_charges_e": [{"site": "Pb1", "mean": 3.32, "tensor": [[3.78, -0.68, 0], [-0.58, 2.1, 0], [0, 0, 4.08]]}, {"site": "Pb2", "mean": 3.29, "tensor": [[3.21, 0.04, -0.03], [-0.01, 3.34, -0.13], [0.02, -0.27, 3.32]]}, {"site": "B", "mean": 2.89, "tensor": [[2.78, 0.67, 0], [-0.67, 2.78, 0], [0, 0, 3.12]]}, {"site": "As1", "mean": 3.84, "tensor": [[3.79, 0.15, 0], [-0.15, 3.79, 0], [0, 0, 3.94]]}, {"site": "As2", "mean": 3.69, "tensor": [[3.65, -0.11, 0.15], [0.19, 4.31, -0.11], [0.11, -0.21, 3.13]]}, {"site": "O1", "mean": -1.92, "tensor": [[-1.65, 0.12, 0.43], [0.19, -2.27, -0.39], [0.43, -0.48, -1.84]]}, {"site": "O2", "mean": -2.02, "tensor": [[-2.86, -0.3, -0.22], [-0.42, -1.41, -0.75], [-0.3, -0.69, -1.79]]}, {"site": "O3", "mean": -2.12, "tensor": [[-2.34, -0.33, -0.57], [-0.2, -1.93, -0.79], [-0.46, -0.77, -2.1]]}, {"site": "O4", "mean": -2.19, "tensor": [[-1.42, 0.01, -0.58], [0.03, -2.65, 0.4], [-0.61, 0.52, -2.5]]}, {"site": "O5", "mean": -2.07, "tensor": [[-2.51, -0.38, 0.24], [-0.36, -1.69, 0.17], [0.15, 0.03, -2.02]]}], "infrared_active_frequencies_cm-1": [20, 38, 49, 50, 58, 61, 76, 80, 91, 93, 99, 106, 112, 117, 126, 129, 162, 167, 197, 231, 250, 268, 301, 309, 316, 333, 345, 351, 369, 376, 395, 400, 438, 448, 577, 714, 771, 772, 776, 781, 785, 810, 811, 844, 870, 969, 988], "permittivity_that_each_adds": null, "other_optical_frequencies_cm-1": [46, 60, 71, 85, 98, 117, 124, 148, 161, 231, 269, 336, 347, 388, 406, 420, 524, 795, 811, 819, 869, 964], "highest_polar_longitudinal_frequency_cm-1": 1009}, "ground_state": {"method": "r²SCAN", "program": "dft", "energy_above_hull_meV_per_atom": 0, "magnetic_order": "none"}, "notes_on_the_results": {"notes": ["The static permittivity is too unsure to count as a result. A polar vibration, at 20 cm⁻¹, is too near zero to tell whether the crystal would distort, since for such a vibration a real frequency under 21 cm⁻¹ can't be told from an imaginary one. As calculated, the static permittivity would be 45.0 in the plane of a and b and 21.6 along c, with a mean of 37.2. The polar vibrations' mean frequency, weighted by what each adds and taken over inverse squares, is only roughly 26 cm⁻¹.", "The lowest optical vibration's kinetic energy is 53% Pb, 36% O and 11% As, and the highest one's 62% B and 37% O.", "The remaining notes are on the crystal's structure and ground state.", "The crystal's relaxation moved far from the starting structure.", "The ground state's band edges weren't searched for again with spin–orbit coupling, so its gap with that may be too wide."]}, "run_times": {"this_property": ["r²SCAN DFPT Γ-point phonons, permittivity and Born charges with their ground state (32 atoms, 36 k-points, further k-points of its own for the field's response): 3.6 min on 16 vCPUs (Intel Xeon)."]}}